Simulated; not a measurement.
{"formula": "C10H17N3PbS2", "space_group": "P-1", "property": "band gap", "method": {"name": "HSE06, without phonons or spin–orbit coupling, but for the values that name the coupling", "program": "dft", "known_error": "In our tests on 56 compounds of Tl, Pb or Bi, HSE06 without spin–orbit coupling missed the measured gap by 0.5 eV on average, and was usually too wide."}, "notes": ["The change that spin–orbit coupling makes to the gap is from HSE06 made self-consistent with it.", "In our tests on 16 gaps under 4 eV, HSE06 with the coupling was 0.2 eV narrower than measured on average, and it can be 1 eV narrower in an ionic crystal.", "Coordinates of k are in the reciprocal axes of the conventional cell."], "structure": {"cell": {"a": 7.243, "b": 10.123, "c": 10.185, "alpha": 59.26, "beta": 88.19, "gamma": 85.33}, "sites": [["N", "2i", 0.0686, 0.1144, 0.1752], ["N", "2i", 0.2247, 0.3756, 0.163], ["N", "2i", 0.4196, 0.3087, 0.4342], ["H", "2i", 0.0239, 0.2725, 0.9362], ["H", "2i", 0.0582, 0.927, 0.7856], ["H", "2i", 0.083, 0.6753, 0.937], ["H", "2i", 0.101, 0.2248, 0.6729], ["H", "2i", 0.1021, 0.4185, 0.1838], ["H", "2i", 0.1427, 0.0428, 0.1475], ["H", "2i", 0.1896, 0.4781, 0.9222], ["H", "2i", 0.1981, 0.4213, 0.7243], ["H", "2i", 0.3357, 0.306, 0.0156], ["H", "2i", 0.254, 0.5161, 0.3246], ["H", "2i", 0.3629, 0.5828, 0.0599], ["H", "2i", 0.2947, 0.792, 0.0686], ["H", "2i", 0.3814, 0.3005, 0.5346], ["H", "2i", 0.3774, 0.853, 0.262], ["H", "2i", 0.4418, 0.7246, 0.5585], ["H", "2i", 0.5047, 0.4072, 0.1463], ["H", "2i", 0.4931, 0.5412, 0.2963], ["Pb", "2i", 0.2481, 0.1092, 0.3991], ["C", "2i", 0.0436, 0.2711, 0.0432], ["C", "2i", 0.0558, 0.6139, 0.5308], ["C", "2i", 0.0553, 0.3453, 0.5968], ["C", "2i", 0.1108, 0.4565, 0.6254], ["C", "2i", 0.2067, 0.3638, 0.0267], ["C", "2i", 0.3765, 0.4647, 0.1584], ["C", "2i", 0.3852, 0.4668, 0.3059], ["C", "2i", 0.3853, 0.8836, 0.0376], ["C", "2i", 0.4522, 0.9633, 0.8875], ["C", "2i", 0.4326, 0.9181, 0.1473], ["S", "2i", 0.1179, 0.7494, 0.5777], ["S", "2i", 0.3964, 0.9097, 0.7552]], "relaxed_in": "r²SCAN+rVV10", "starting_structure": "a measured one from the Crystallography Open Database"}, "values": {"band_gap_eV": 2.89, "gap_type": "direct", "valence_top_at": "zone-boundary point k = (0, 0.5, 0.5)", "conduction_bottom_at": "zone-boundary point k = (0, 0.5, 0.5)", "least_direct_gap_eV": 2.89, "band_gap_with_spin_orbit_eV": 2.69, "least_direct_gap_with_spin_orbit_eV": 2.69}, "ground_state": {"method": "r²SCAN+rVV10", "program": "dft", "energy_above_hull_meV_per_atom": 140, "band_gap_eV": 2.33, "band_gap_with_spin_orbit_eV": 2.16, "magnetic_order": "none"}, "notes_on_the_results": {"notes": ["The remaining notes are on the crystal's structure and ground state.", "Its volume ends 5% smaller than in the measured structure from which it began. The calculation leaves out thermal and zero-point expansion."]}, "run_times": {"this_property": ["HSE06 single point with band energies (66 atoms, 18 k-points, bands at 7 k-points): 39 s on 32 vCPUs (Intel Xeon).", "HSE06 single point with band energies (66 atoms, 8 k-points, bands at 2 k-points): 29 s on 16 vCPUs (Intel Xeon).", "HSE06+SOC single point with band energies (66 atoms, 8 k-points, bands at 2 k-points): 92 s on 32 vCPUs (AMD EPYC).", "Together these used 78 vCPU-minutes."]}}